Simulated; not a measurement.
{"formula": "NpHfSe4", "space_group": "Imma", "property": "magnetic ground state among collinear orders", "method": {"name": "r²SCAN+rVV10", "program": "dft", "known_error": "On compounds of Ce, Yb and the actinides in our tests, it told rightly whether a magnet has a net moment or is an antiferromagnet in 29 of 41, and gave moments to 30 of 43 that have no magnetic order."}, "notes": ["The moments are spins alone, and a site's is that within a sphere whose radius is about 0.4 of its atom's shortest bond.", "A label such as Se1 counts that element's sites, in the structure's order.", "The values with spin–orbit coupling rest on a further run, with no atom moved and the spins started along c. All the others leave it out. A small change in an actinide's spin doesn't show that the coupling matters little.", "A partly filled 5f shell has several states in r²SCAN, and a calculation can end in one that is up to 0.1 eV per atom above the lowest, with another gap and another ranking of the magnetic orders.", "The moments on neptunium are the spins alone, without the orbital moment, which opposes the spin and is usually as large or larger. The real moments on neptunium, and their order, may be quite different, or they may vanish.", "The fillings of the 5f orbitals in these states weren't compared, so some of the difference between them may not be a coupling of the spins.", "r²SCAN puts the filled 5f levels of neptunium too high and the empty ones too low, so the real gap may be much wider than r²SCAN's.", "With spin–orbit coupling a gap in r²SCAN+rVV10 is usually too narrow, so it needn't be nearer the real one than the gap without."], "caution": "Some of these results are doubtful; see the notes after them.", "values": {"magnetic_order": "antiferromagnetic", "kind_of_order_is_decided_in_this_method": true, "net_moment_μB_per_formula_unit": 0.0, "site_moments_μB": {"Np": [3.05, -3.05], "Se1": [0.03, -0.03], "Se2": [0.06, -0.06]}, "with_spin_orbit": {"sizes_of_spin_moments_μB": {"Np": 2.89}}, "without_it_on_the_same_k_points": {"sizes_of_spin_moments_μB": {"Np": 3.05}}, "list_of_orders": [{"order": "the ground state's order (spins opposed in none of the Np–Np pairs at 4.17 Å and half at 6.69 Å)", "energy_meV_per_magnetic_atom": -127}, {"order": "spins opposed in half of the Np–Np pairs at 4.17 Å and half at 6.69 Å", "energy_meV_per_magnetic_atom": -127}, {"order": "spins opposed in all of the Np–Np pairs at 4.17 Å and half at 6.69 Å", "energy_meV_per_magnetic_atom": -125}, {"order": "spins opposed in all of the Np–Np pairs at 4.17 Å and none at 6.69 Å", "energy_meV_per_magnetic_atom": -102}, {"order": "parallel spins", "energy_meV_per_magnetic_atom": 0}]}, "structure": {"cell": {"a": 7.57, "b": 8.287, "c": 11.067}, "sites": [["Np", "4a", 0, 0, 0], ["Hf", "4c", 0.25, 0.25, 0.25], ["Se", "8h", 0, 0.0213, 0.2542], ["Se", "8i", 0.2536, 0.25, 0.0088]], "relaxed_in": "r²SCAN+rVV10", "starting_structure": "a calculated one from the Alexandria database"}, "ground_state": {"method": "r²SCAN+rVV10", "program": "dft", "energy_above_hull_meV_per_atom": 73}, "notes_on_the_results": {"notes": ["By their coarse meshes of k-points, the list's energies can be several meV off.", "Spins are parallel out to 4.14 Å, and opposed in half of the Np–Np pairs at 6.70 Å and in all at 7.57 Å. The spins form alternating (101) layers, 6.2 Å apart.", "This is the lowest state found from seven collinear starts. The list's distances and energies, per Np, are from rougher runs with fewer k-points, on the structure relaxed from parallel spins. With the two compared states relaxed and with the full k-points, this state lies 131 meV per Np below parallel spins. The list leaves out further states, from −96 up.", "The ground state's band edges weren't searched for again with spin–orbit coupling, so its gap with that may be too wide."]}}